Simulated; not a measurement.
{"formula": "FeNiGa", "space_group": "P3m1", "property": "plasma frequency and Fermi velocity", "method": {"name": "r²SCAN", "program": "The DFT code and BoltzTraP2 26.3.1", "known_error": "In our tests on 28 metals, its plasma frequencies missed the measured ones by 13% in the median and were mostly too high, most of all in the magnets Fe and FeSn, at 1.7 and 2.6 times the measured."}, "notes": ["BoltzTraP2 interpolated the bands from 336 irreducible k-points. The sums over the Fermi surface are at 300 K, without spin–orbit coupling. The plasma frequency is Drude's, unscreened. All electrons are taken to have one mean free path λ, which isn't calculated. Correlations that make electrons heavier are left out.", "These are the figures of the magnetic order that is given, and can change much with that order.", "The remaining notes are on the crystal's structure and ground state.", "r²SCAN puts the magnetic metals Cr, Fe and Co too low in energy beside many of their compounds, so one that has been made can seem unstable, most of all where that element is among its competing phases.", "r²SCAN can give a metal moments that are too large, or that the real one lacks, and can choose the wrong order."], "caution": "The crystal's structure or ground state is in some doubt; see the notes after the results.", "structure": {"cell": {"a": 4.049, "c": 5.023}, "sites": [["Fe", "1a", 0, 0, 0], ["Fe", "1b", "1/3", "2/3", 0.1626], ["Ni", "1a", 0, 0, 0.4982], ["Ni", "1c", "2/3", "1/3", 0.8181], ["Ga", "1b", "1/3", "2/3", 0.6741], ["Ga", "1c", "2/3", "1/3", 0.3125]], "relaxed_in": "r²SCAN", "starting_structure": "a calculated one from the Alexandria database"}, "values": {"plasma_frequency_eV": 5.87, "rms_fermi_velocity_1e5_m_per_s": 5.43, "resistivity_times_mean_free_path_1e-16_ohm_m2": 11.1, "lowest_plasma_frequency_eV": 5.87, "highest_plasma_frequency_eV": 5.88, "resistivity_times_mean_free_path_along_best_axis_1e-16_ohm_m2": 10.1, "resistivity_times_mean_free_path_along_worst_axis_1e-16_ohm_m2": 11.6, "spin_polarisation_of_current_percent": 89}, "ground_state": {"method": "r²SCAN", "program": "dft", "energy_above_hull_meV_per_atom": 43, "magnetic_order": "ferromagnetic", "kind_of_order_is_decided_in_this_method": false}, "notes_on_the_results": {"notes": ["The plasma frequency is 5.87 eV in the ab plane and 5.88 along c, with a root mean square of 5.87.", "The resistivity times λ is 11.6 × 10⁻¹⁶ Ω m² in the ab plane and 10.1 along c, with a harmonic mean of 11.1.", "The mean plasma frequency is 5.70 eV for the majority spin and 1.40 eV for the minority spin, which add in squares. In these sums the two spins have 0.17 and 0.36 states per eV and atom, with root-mean-square velocities of 9.30 and 1.58 × 10⁵ m/s. With one relaxation time, the current's spin polarisation is 89%, in favour of the majority spin.", "The remaining notes are on the crystal's structure and ground state.", "The magnetic order is undecided, since the lowest states are too close to rank with confidence."]}, "run_times": {"this_property": ["r²SCAN single point with band energies, 3 runs (6 atoms, 1,152 k-points, spin-polarised): from 12 s (bands at 131 k-points) to 19 s (bands at 320 k-points) on 16 vCPUs (AMD EPYC), summing to 47 s.", "BoltzTraP2, band interpolation and Boltzmann transport, 2 runs (6 atoms, 9 bands): 22 s (336 irreducible k-points) and 25 s (131 irreducible k-points) on 4 vCPUs (AMD EPYC).", "Together these used 16 vCPU-minutes."]}}